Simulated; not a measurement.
{"formula": "Y2Rh2In", "space_group": "Immm", "property": "surface energy and work function", "of": {"face": "(1 1 2)", "termination": "Rh, with Y at 0.36 Å beneath it as cut"}, "method": {"name": "r²SCAN on a slab", "program": "dft", "known_error": "In our r²SCAN tests, work functions were 0.2 eV too low on average and up to 0.7 (37 faces of 16 crystals), and five elements' mean surface energies within 21% of measurement; compounds' are untested."}, "notes": ["The surface stress is rough: in our test on one face of a metal, it went from 0.8 to 1.9 N/m with the mesh and the thickness.", "The cut breaks 15.1 Y–Rh (2.91 to 3.07 Å), 10.1 Y–In (3.27 to 3.39 Å), 5.0 Rh–In (2.73 Å) and 2.5 Y–Y (3.36 Å) bonds per nm², for the two new faces together.", "The slab is bare and stoichiometric. A learned potential (PET-OMat) chose its cut and starting positions, from which r²SCAN relaxed it. A reconstruction may have been missed, and no other thickness was tried."], "caution": "The crystal's structure or ground state is in some doubt; see the notes after the results.", "structure": {"cell": {"a": 4.394, "b": 5.887, "c": 8.218}, "sites": [["Y", "4i", 0, 0, 0.2953], ["Rh", "4g", 0, 0.2739, 0], ["In", "2b", 0, 0.5, 0.5]], "relaxed_in": "r²SCAN", "starting_structure": "a calculated one from the Alexandria database", "slab": {"atoms": 30, "thickness_A": 16.0, "surface_cell": {"a": 5.51, "b": 7.35, "gamma": 100.9}}}, "values": {"surface_energy_J_per_m2": 1.17, "work_function_eV": 3.56, "tensile_surface_stress_averaged_over_directions_N_per_m": 1.0, "outer_atoms_move_out_from_slab_middle_A": {"Rh": -0.44}}, "ground_state": {"method": "r²SCAN", "program": "dft", "energy_above_hull_meV_per_atom": 9, "magnetic_order": "none"}, "notes_on_the_results": {"notes": ["The remaining notes are on the crystal's structure and ground state.", "Learned potentials relaxed some other structures of this formula and put them higher, and DFT didn't calculate them, so one may still be lower."]}, "run_times": {"this_property": ["The learned potential PET-OMat, first guess at the structure, which DFT may not use (5 atoms): 8 s on 4 vCPUs (AMD EPYC).", "The learned potential PET-OMat, screening and relaxations of candidate slabs, 3 runs (at most 112 atoms): from 30 s (1 face) to 2.4 min (12 faces) on 16 vCPUs (AMD EPYC), summing to 3.4 min.", "r²SCAN relaxation in a fixed cell, 4 runs (cell with vacuum): from 17 s (15 atoms, 81 k-points, 4 steps) to 63 s (30 atoms, 35 k-points, 6 steps) on 16 vCPUs (AMD EPYC), summing to 2.7 min.", "r²SCAN single point, 6 runs: from 22 s (15 atoms, 169 k-points, cell with vacuum) to 64 s (30 atoms, 70 k-points, cell with vacuum) on 16 vCPUs, summing to 4.0 min.", "r²SCAN single point, 2 runs (5 atoms): 48 s (2,000 k-points) and 58 s (2,080 k-points) on 4 vCPUs (AMD EPYC).", "Together these used 2.8 vCPU-hours.", "These runs were for 4 cuts of its faces together."]}}